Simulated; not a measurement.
{"formula": "Li2CmMo4PoO16", "space_group": "P-4", "property": "Bader charges", "method": {"name": "r²SCAN, with Bader's analysis of the density", "program": "our DFT code", "known_error": "In our tests on over 100 crystals, our DFT code's and VASP's mean charges of an element differed by 0.01 e in the median, and by about 0.3 e at most, in perchlorates, where our DFT code's match a calculation with all the electrons."}, "notes": ["Sites are numbered by element in the order of the structure's list, and are given only where an element's atoms differ by 0.05 e or more.", "A Bader charge is not an oxidation state: in a salt it's usually smaller, and in an alloy it also counts how the atoms share the space.", "Our own script averages the atoms' charges, and gives any maximum of the density on a bond between two like atoms of a non-metal or metalloid to those atoms.", "The values leave out spin–orbit coupling.", "The remaining notes are on the crystal's structure and ground state.", "Nearly all the compounds of Cm and Po from which the hull is built are copies of like elements' compounds, so a missing competing phase is likelier than usual.", "The ground state's band edges weren't searched for again with spin–orbit coupling, so its gap with that may be too wide. The ground state's two gaps alone don't show whether spin–orbit coupling has inverted the bands.", "Without spin–orbit coupling, the gap in r²SCAN of a compound of Pb, Bi or Po can be far wider than the real one, as it is in PbTe and Bi₂Te₃.", "With spin–orbit coupling a gap in r²SCAN is usually too narrow, unless the bands are inverted, so it needn't be nearer the real one than the gap without.", "r²SCAN can choose the wrong magnetic order, or give one to a crystal that really has none."], "caution": "The crystal's structure or ground state is in some doubt; see the notes after the results.", "structure": {"cell": {"a": 5.164, "c": 11.251}, "sites": [["Li", "2g", 0, 0.5, 0.2805], ["Cm", "1a", 0, 0, 0], ["Mo", "1b", 0, 0, 0.5], ["Mo", "1c", 0.5, 0.5, 0], ["Mo", "2g", 0, 0.5, 0.7432], ["Po", "1d", 0.5, 0.5, 0.5], ["O", "4h", 0.1508, 0.2636, 0.8319], ["O", "4h", 0.174, 0.7481, 0.417], ["O", "4h", 0.2474, 0.6657, 0.6587], ["O", "4h", 0.2533, 0.3453, 0.0838]], "relaxed_in": "r²SCAN", "starting_structure": "a guess, made by putting other elements into another crystal's structure, with its cell estimated from like compounds, by learned potentials and a fit to DFT's volumes"}, "values": {"mean_charges_e": {"Li": 0.94, "Cm": 2.26, "Mo": 2.7, "Po": 2.51, "O": -1.09}, "charges_of_unlike_sites_e": {"Mo1": 2.54, "Mo2": 2.74, "Mo3": 2.76, "O1": -1.05, "O2": -1.13, "O3": -1.11, "O4": -1.08}, "mean_basin_volumes_Å3": {"Li": 3.8, "Cm": 16.2, "Mo": 9.9, "Po": 14.5, "O": 13.9}}, "ground_state": {"method": "r²SCAN", "program": "our DFT code", "energy_above_hull_meV_per_atom": 41, "magnetic_order": "antiferromagnetic"}, "notes_on_the_results": {"notes": ["The remaining notes are on the crystal's structure and ground state.", "The crystal's relaxation moved far from the starting structure."]}, "run_times": {"this_property": ["Our DFT code, r²SCAN single point with Bader charges (48 atoms, 192 k-points, spin-polarised): 24 min on 16 vCPUs (Intel Xeon)."]}}